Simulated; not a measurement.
{"formula": "SrInF5", "space_group": "C2/c", "property": "dielectric response", "method": {"name": "r²SCAN perturbation theory, at 0 K", "program": "dft", "known_error": "In our tests against measurements, in r²SCAN, electronic permittivities of main-group and closed-shell compounds were typically 4% too high (65 crystals), and static ones under 20 were 4% off (85, mostly measured at room temperature)."}, "notes": ["The indices and the reflectance, at normal incidence, hold well below the gap and above the vibrations, and the polarisability is by Clausius and Mossotti's relation. A single permittivity is a mean over directions, and the single index and the reflectance follow from the mean electronic permittivity. The principal indices are listed lowest first, and the birefringence is their spread.", "Tensors have x along a and y in the plane of a and b, and a Born tensor is that of the atom at its site's listed position, with a row for each direction of the field. An element's sites are numbered in the structure's order.", "The listed frequencies are harmonic, at Γ and transverse, with each degenerate set given once. Stability away from Γ wasn't calculated.", "The remaining notes are on the crystal's structure and ground state.", "The gap of a halide in r²SCAN is typically 25 to 35% too narrow, by our tests."], "values": {"static_permittivity": 6.31, "electronic_permittivity": 2.02, "ionic_permittivity": 4.29, "refractive_index": 1.42, "principal_refractive_indices": [1.417, 1.422, 1.426], "birefringence": 0.009, "reflectance_below_the_gap": 0.03, "electronic_polarisability_Å3_per_formula_unit": 7.55, "static_permittivity_tensor": [[5.05, 0, -1.1], [0, 6.88, 0], [-1.1, 0, 7.02]], "electronic_permittivity_tensor": [[2.03, 0, 0.01], [0, 2.02, 0], [0.01, 0, 2.01]], "born_charges_e": [{"site": "Sr", "mean": 2.45, "tensor": [[2.53, 0, 0.05], [0, 2.39, 0], [0.06, 0, 2.42]]}, {"site": "In", "mean": 3.08, "tensor": [[3.03, -0.14, -0.03], [-0.09, 3.11, 0.12], [-0.04, 0.2, 3.1]]}, {"site": "F1", "mean": -1.14, "tensor": [[-0.84, 0, 0.44], [0, -0.99, 0], [0.44, 0, -1.58]]}, {"site": "F2", "mean": -1.12, "tensor": [[-0.77, -0.08, 0.18], [-0.05, -1.53, 0.11], [0.18, 0.14, -1.06]]}, {"site": "F3", "mean": -1.08, "tensor": [[-1.59, -0.08, -0.41], [-0.06, -0.73, -0.01], [-0.41, -0.02, -0.91]]}], "infrared_active_frequencies_cm-1": [75, 90, 95, 118, 126, 128, 145, 171, 177, 186, 188, 203, 219, 223, 238, 304, 424, 435, 481, 521, 543], "permittivity_that_each_adds": [0.26, 0.46, 0.26, 0.84, 0.35, 0.04, 0.0, 0.32, 0.35, 0.1, 0.05, 0.01, 0.01, 0.6, 0.05, 0.09, 0.06, 0.18, 0.06, 0.2, 0.0], "other_optical_frequencies_cm-1": [42, 43, 56, 117, 125, 151, 166, 181, 191, 203, 216, 217, 266, 397, 407, 426, 535, 559], "highest_polar_longitudinal_frequency_cm-1": 599}, "structure": {"cell": {"a": 9.679, "b": 6.948, "c": 8.185, "beta": 115.09}, "sites": [["Sr", "4e", 0, 0.4575, 0.25], ["In", "4a", 0, 0, 0], ["F", "4e", 0, 0.0839, 0.25], ["F", "8f", 0.0089, 0.2977, 0.9716], ["F", "8f", 0.2307, 0.0175, 0.6183]], "relaxed_in": "r²SCAN", "starting_structure": "a calculated one from the Alexandria database"}, "ground_state": {"method": "r²SCAN", "program": "dft", "energy_above_hull_meV_per_atom": 47, "magnetic_order": "none"}, "notes_on_the_results": {"notes": ["Of the 4.29 that the ions add to the mean permittivity, 0.84 comes from the vibration at 118 cm⁻¹ (kinetic energy 82% F and 15% Sr), 0.60 from that at 223 cm⁻¹ (72% F, 14% In and 14% Sr) and 0.46 from that at 90 cm⁻¹ (65% F, 19% Sr and 16% In). The lowest vibration that adds 0.1 or more is at 75 cm⁻¹ (55% F, 24% In and 21% Sr), and adds 0.26. The polar vibrations' mean frequency, weighted by what each adds and taken over inverse squares, is 129 cm⁻¹.", "The lowest optical vibration's kinetic energy is 100% F, and the highest one's 99% F.", "The structure's symmetry forbids piezoelectricity."]}, "run_times": {"this_property": ["r²SCAN DFPT Γ-point phonons, permittivity and Born charges with their ground state (14 atoms, 45 k-points, further k-points of its own for the field's response): 28 s on 16 vCPUs (AMD EPYC)."]}}